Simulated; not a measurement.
{"formula": "C26H14Cl2N2O4", "space_group": "P-1", "property": "orbital make-up of the electronic states", "method": {"name": "r²SCAN+rVV10, with Löwdin's projections of the states", "program": "our DFT code", "known_error": "In our tests on 61 crystals, our DFT code and VASP agreed within 0.05 eV on a centre and 1 point on a share nine times in ten, but another choice of orbitals often changes a share by 10 to 60% of itself, and typically moves a centre by 0.1 eV, or by 0.3 for an early metal's d and 0.7 for a metal's p."}, "notes": ["Our DFT code projects the states on free atoms' orbitals, made orthogonal by Löwdin's method, and our own script averages over energy, so counts and shares are approximate.", "A shell's centre is the mean energy of the middle 80% of its filled states, over all its element's atoms, and its marks are the means around their 10% and 90% points. Its count includes its share of the bonds, so a formally empty shell has one too.", "Energies are from the valence-band top, and states are counted down to −12 eV. A shell may have gaps between its marks, so its centre is a mean and needn't be a level. Weight in a distant band can pull a mark far out, and the centre too.", "The shares of the highest filled and the lowest empty state are means over any states that are degenerate with them. Those within 0.3 eV can differ, since a flatter band nearby can outweigh that state.", "The rest of the states lies in shells that aren't named, such as most elements' outer s, or in no orbital, as between the atoms."], "caution": "Some of these results are doubtful; see the notes after them.", "values": {"filled_shells": {"C 2p": {"electrons_per_atom": 2.5, "centre_eV": -5.78, "lower_mark_eV": -9.8, "upper_mark_eV": -2.0}, "H 1s": {"electrons_per_atom": 0.6, "centre_eV": -7.22, "lower_mark_eV": -10.5, "upper_mark_eV": -4.9}, "O 2p": {"electrons_per_atom": 4.6, "centre_eV": -3.83, "lower_mark_eV": -7.3, "upper_mark_eV": -1.0}, "N 2p": {"electrons_per_atom": 3.0, "centre_eV": -7.11, "lower_mark_eV": -10.4, "upper_mark_eV": -3.4}, "Cl 3p": {"electrons_per_atom": 5.1, "centre_eV": -3.73, "lower_mark_eV": -6.8, "upper_mark_eV": -1.7}}, "shares_within_0.3_eV_of_the_valence_band_top_percent": {"C 2p": 54, "O 2p": 25, "Cl 3p": 19, "the rest": 2}, "shares_within_0.3_eV_of_the_conduction_band_bottom_percent": {"C 2p": 82, "N 2p": 13, "O 2p": 3, "the rest": 2}, "shares_of_the_highest_filled_state_percent": {"C 2p": 53, "O 2p": 24, "Cl 3p": 21, "the rest": 1}, "shares_of_the_lowest_empty_state_percent": {"C 2p": 78, "N 2p": 12, "O 2p": 6, "Cl 3p": 1, "the rest": 3}}, "structure": {"cell": {"a": 6.956, "b": 8.623, "c": 8.666, "alpha": 98.02, "beta": 99.34, "gamma": 95.45}, "sites": [["C", "2i", 0.0038, 0.3819, 0.3623], ["C", "2i", 0.0932, 0.3605, 0.5148], ["C", "2i", 0.0996, 0.4691, 0.652], ["C", "2i", 0.1369, 0.7816, 0.1074], ["C", "2i", 0.1805, 0.8462, 0.265], ["C", "2i", 0.2984, 0.7703, 0.3717], ["C", "2i", 0.3223, 0.5741, 0.1525], ["C", "2i", 0.3545, 0.0669, 0.9089], ["C", "2i", 0.3462, 0.8318, 0.5342], ["C", "2i", 0.3707, 0.6314, 0.3114], ["C", "2i", 0.3894, 0.8837, 0.6745], ["C", "2i", 0.4095, 0.1227, 0.0689], ["C", "2i", 0.4437, 0.9425, 0.8375], ["H", "2i", 0.0478, 0.832, 0.0177], ["H", "2i", 0.1249, 0.9546, 0.3057], ["H", "2i", 0.173, 0.5979, 0.9339], ["H", "2i", 0.2443, 0.1193, 0.8366], ["H", "2i", 0.3361, 0.2144, 0.1256], ["H", "2i", 0.3736, 0.4692, 0.0976], ["H", "2i", 0.4653, 0.5711, 0.3883], ["O", "2i", 0.0016, 0.2903, 0.2382], ["O", "2i", 0.1813, 0.4534, 0.7879], ["N", "2i", 0.2075, 0.6488, 0.0549], ["Cl", "2i", 0.1921, 0.1857, 0.5335]], "relaxed_in": "r²SCAN+rVV10", "starting_structure": "a measured one from the Crystallography Open Database"}, "ground_state": {"method": "r²SCAN+rVV10", "program": "our DFT code", "energy_above_hull_meV_per_atom": 372, "magnetic_order": "none"}, "notes_on_the_results": {"notes": ["What a shell has below the lowest energy that is counted, as in the 2s bands of N, O and F, is left out, so its count can be short. That limit may run through a band here, so the marks and centres of H 1s and N 2p may depend on it.", "The remaining notes are on the crystal's structure and ground state.", "Its volume ends 6% smaller and its cell's a ends 9% shorter than in the measured structure from which it began. The calculation leaves out thermal and zero-point expansion.", "In our tests on crystals of molecules, so narrow a gap in r²SCAN+rVV10 was typically 25 to 40% narrower than HSE06's, which may itself be too narrow."]}, "run_times": {"this_property": ["Our DFT code, r²SCAN+rVV10 single point with density of states (48 atoms, 36 k-points, 392-point k-mesh for the density of states): 1.7 min on 16 vCPUs (AMD EPYC)."]}}